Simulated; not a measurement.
{"formula": "Ag3Cu4F12", "space_group": "C2/m", "property": "magnetic ground state among collinear orders", "method": {"name": "r²SCAN+U (U = 3 eV on Cu)", "program": "dft", "known_error": "It can choose the wrong order, or give one to a crystal that really has none, and on three antiferromagnets of divalent Cu in our tests, r²SCAN with a U made the strongest coupling 1.3 to 1.9 times the measured one. Its competing phases and elements may have used any of our builds. Put on one zero, their energies agreed within 0.13 meV per atom in nine of ten, but about one magnetic run in fifty ended in another state."}, "notes": ["The moments are spins alone, and a site's is that within a sphere whose radius is about 0.4 of its atom's shortest bond.", "A label such as Ag3 counts that element's sites, in the structure's order.", "With a U, an order of the d orbitals can distort a crystal far more than it really does."], "caution": "Some of these results are doubtful; see the notes after them.", "structure": {"cell": {"a": 11.233, "b": 7.587, "c": 8.033, "beta": 133.73}, "sites": [["Ag", "2a", 0, 0, 0], ["Ag", "2b", 0, 0.5, 0], ["Ag", "2c", 0, 0, 0.5], ["Cu", "4e", 0.25, 0.25, 0], ["Cu", "4f", 0.25, 0.25, 0.5], ["F", "4i", 0.2698, 0, 0.9835], ["F", "4i", 0.2957, 0, 0.5781], ["F", "8j", 0.0241, 0.2021, 0.3258], ["F", "8j", 0.1881, 0.2182, 0.1662]], "relaxed_in": "r²SCAN+U (U = 3 eV on Cu)", "starting_structure": "a calculated one from the Alexandria database"}, "values": {"magnetic_order": "antiferromagnetic", "kind_of_order_is_decided_in_this_method": false, "net_moment_μB_per_formula_unit": 0.0, "site_moments_μB": {"Ag3": [0.35, -0.35], "Ag1": [0.26, -0.26], "Cu1": [0.79, -0.79], "Cu2": [0.79, -0.79], "F4": [0.08, -0.08, 0.01, -0.01], "F3": [0.09, -0.09, 0.0]}, "list_of_orders": [{"order": "the ground state's order (spins opposed in half of the Ag3–Cu2 pairs at 3.39 Å, half of the Ag1–Cu1 pairs at 3.39 Å, all of the Cu1–Cu1 pairs at 3.80 Å, all of the Cu2–Cu2 pairs at 3.80 Å, none of the Ag1–Ag3 pairs at 4.01 Å and none of the Cu1–Cu2 pairs at 4.01 Å)", "energy_meV_per_magnetic_atom": -20}, {"order": "spins opposed in half of the Ag3–Cu2 pairs at 3.39 Å, half of the Ag1–Cu1 pairs at 3.39 Å, all of the Cu1–Cu1 pairs at 3.80 Å, all of the Cu2–Cu2 pairs at 3.80 Å, none of the Ag1–Ag3 pairs at 4.01 Å and all of the Cu1–Cu2 pairs at 4.01 Å", "energy_meV_per_magnetic_atom": -19.2}, {"order": "spins opposed in half of the Ag3–Cu2 pairs at 3.39 Å, half of the Ag1–Cu1 pairs at 3.39 Å, all of the Cu1–Cu1 pairs at 3.80 Å, all of the Cu2–Cu2 pairs at 3.80 Å, all of the Ag1–Ag3 pairs at 4.01 Å and none of the Cu1–Cu2 pairs at 4.01 Å", "energy_meV_per_magnetic_atom": -18.7}, {"order": "parallel spins", "energy_meV_per_magnetic_atom": 0}]}, "ground_state": {"method": "r²SCAN+U", "program": "dft", "energy_above_hull_meV_per_atom": 20}, "notes_on_the_results": {"notes": ["By their coarse meshes of k-points, the list's energies can be several meV off.", "The crystal's relaxation began in space group Im-3 with 19 atoms in the primitive cell, and didn't keep that symmetry.", "The magnetic order is undecided, since the lowest states are too close to rank with confidence. One of them has a net moment of 1.0 μB per formula unit, and the values are for another. Spins are opposed in all of the Cu1–Cu1 pairs at 3.79 Å and in all of the Cu2–Cu2 pairs at 3.79 Å. The spins form alternating (010) layers, 3.8 Å apart. The pairs that F bridges at over 140° are Cu–F–Cu at 3.79 Å (153 to 160°), all opposed; and Cu–F–Cu at 4.02 Å (149°) and 4.06 Å (149°), all parallel.", "This is the lowest state found from 18 collinear starts. The list's distances and energies, per Cu, are from rougher runs with fewer k-points, on the structure relaxed from parallel spins. With the two compared states relaxed and with the full k-points, this state lies 23 meV per Cu below parallel spins. The list leaves out further states, from +1.3 up.", "The electrons with a U may settle in several states, and this is the lowest that a search found in this cell. The orbitals with a U have less symmetry than the starting structure, and the atoms were free to follow. A run that starts from free atoms' orbitals, with high parallel spins, ends instead in another metallic state. That lies 22 meV per atom above the lowest state that a search of the orbitals finds, with both on a starting guess that a learned potential had relaxed and DFT hadn't.", "The ground state's Fermi level lies less than 0.1 eV below a gap of about 1.8 eV, with 2 holes between them for every 38 atoms.", "The crystal comes out as a metal with its U, which suits insulators: a U favours moments, and an order of charges or orbitals that would open a gap can be missed."]}}